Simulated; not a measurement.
{"formula": "NaMn6(P3O10)(P2O7)2", "space_group": "P2_1/m", "property": "Bader charges", "method": {"name": "r²SCAN+U (U = 1.7 eV on Mn), with Bader's analysis of the density", "program": "our DFT code", "known_error": "In our tests on over 100 crystals, our DFT code's and VASP's mean charges of an element differed by 0.01 e in the median, and by about 0.3 e at most, in perchlorates, where our DFT code's match a calculation with all the electrons."}, "notes": ["Sites are numbered by element in the order of the structure's list, and are given only where an element's atoms differ by 0.05 e or more.", "A Bader charge is not an oxidation state: in a salt it's usually smaller, and in an alloy it also counts how the atoms share the space.", "Our own script averages the atoms' charges, and gives any maximum of the density on a bond between two like atoms of a non-metal or metalloid to those atoms.", "The remaining notes are on the crystal's structure and ground state.", "In our tests on oxides of divalent Mn or Ni, the gap in r²SCAN with a U was mostly too narrow, by up to 1.8 eV.", "r²SCAN+U can choose the wrong magnetic order, or give one to a crystal that really has none."], "caution": "The crystal's structure or ground state is in some doubt; see the notes after the results.", "values": {"mean_charges_e": {"Na": 0.92, "Mn": 1.62, "P": 3.89, "O": -1.58}, "charges_of_unlike_sites_e": {"O1": -1.57, "O2": -1.57, "O3": -1.57, "O4": -1.57, "O5": -1.57, "O6": -1.57, "O7": -1.57, "O8": -1.56, "O9": -1.56, "O10": -1.56, "O11": -1.64, "O12": -1.57, "O13": -1.62}, "mean_basin_volumes_Å3": {"Na": 10.3, "Mn": 10.4, "P": 2.8, "O": 14.9}}, "structure": {"cell": {"a": 5.37, "b": 26.681, "c": 6.585, "beta": 107.34}, "sites": [["Na", "2e", 0.2301, 0.25, 0.4326], ["Mn", "4f", 0.1236, 0.6833, 0.2795], ["Mn", "4f", 0.1836, 0.5441, 0.6853], ["Mn", "4f", 0.2116, 0.0982, 0.0863], ["P", "2e", 0.4599, 0.25, 0.9132], ["P", "4f", 0.2463, 0.6679, 0.8064], ["P", "4f", 0.2884, 0.5245, 0.2048], ["P", "4f", 0.316, 0.1103, 0.6146], ["O", "2e", 0.1748, 0.25, 0.7871], ["O", "2e", 0.6464, 0.25, 0.781], ["O", "4f", 0.0673, 0.6651, 0.9473], ["O", "4f", 0.1187, 0.6943, 0.5989], ["O", "4f", 0.1265, 0.548, 0.9969], ["O", "4f", 0.1378, 0.5211, 0.367], ["O", "4f", 0.1422, 0.0956, 0.3943], ["O", "4f", 0.1545, 0.1224, 0.7651], ["O", "4f", 0.386, 0.6193, 0.7901], ["O", "4f", 0.4125, 0.0253, 0.1749], ["O", "4f", 0.4616, 0.0592, 0.7054], ["O", "4f", 0.4937, 0.6511, 0.3901], ["O", "4f", 0.4946, 0.7035, 0.9335]], "relaxed_in": "r²SCAN+U (U = 1.7 eV on Mn)", "starting_structure": "a measured one from the Crystallography Open Database"}, "ground_state": {"method": "r²SCAN+U", "program": "our DFT code", "energy_above_hull_meV_per_atom": 0, "magnetic_order": "antiferromagnetic", "kind_of_order_is_decided_in_this_method": false}, "notes_on_the_results": {"notes": ["The remaining notes are on the crystal's structure and ground state.", "The magnetic order is undecided, since the lowest states are too close to rank with confidence.", "The gap depends on the order: in r²SCAN+U and on the same k-points, another state, with a net moment of 5.0 μB per formula unit, has a gap that is 0.16 eV narrower."]}, "run_times": {"this_property": ["Our DFT code, r²SCAN+U single point with Bader charges (76 atoms, 48 k-points, spin-polarised): 12 min on 16 vCPUs (AMD EPYC)."]}}